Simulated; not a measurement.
{"formula": "Ba3Al(BO3)3", "space_group": "R-3", "property": "point defect", "of": {"defect": "N on O's site", "site": ["O", "18f", 0.0268, 0.8914, 0.1315]}, "method": {"name": "r²SCAN supercell at one k-point, searched from several starting structures in PBEsol, relaxed in VASP, given its energies by single points in our DFT code, corrected for its size, and set against HSE06's band edges", "program": "VASP 6.6.1 for the supercells' structures, with our DFT code for their energies, our DFT code for the band edges and the permittivity, and pydefect 0.10.1 for the correction", "known_error": "Twenty-four acceptors' levels were 0.26 eV from measured ones on average, and mostly too deep; formation energies were 0.5 eV off for Schottky and Frenkel pairs, nearly all in halides, and a like calculation of neutral oxygen vacancies was 0.8 eV off. All those tests but the oxygen vacancies' had VASP's energies for the supercells, and not our DFT code's. The cells weren't relaxed again in our DFT code, which would usually change the energies only slightly. A capture's relaxation and emission peak are more sensitive to that."}, "notes": ["The remaining notes are on the crystal's structure and ground state.", "The gap in r²SCAN is typically 20 to 30% too narrow, by our tests."], "caution": "Some of these results are doubtful; see the notes after them.", "structure": {"cell": {"a": 12.593, "c": 9.005}, "sites": [["Ba", "18f", 0.0377, 0.4717, 0.3012], ["Al", "3a", 0, 0, 0], ["Al", "3b", 0, 0, 0.5], ["B", "18f", 0.051, 0.173, 0.2333], ["O", "18f", 0.0153, 0.2562, 0.1935], ["O", "18f", 0.0268, 0.8914, 0.1315], ["O", "18f", 0.044, 0.1422, 0.3821]], "relaxed_in": "r²SCAN", "starting_structure": "a guess, made by putting other elements into another crystal's structure, and relaxing or resizing it with learned potentials"}, "values": {"host_band_gap_eV": 6.34, "stable_charges": [1, 0, -1], "transition_levels": [{"charges": "+1/0", "above_valence_band_eV": null, "below_conduction_band_eV": null}, {"charges": "0/-1", "above_valence_band_eV": 2.73, "below_conduction_band_eV": 3.61}], "formation_energy_with_fermi_level_at_valence_band_top_eV": {"+1": null, "0": 2.44, "-1": 5.18}, "formation_energy_with_fermi_level_in_mid_gap_eV": 2.01, "growth_for_these_energies": {"favours_the_defect": "most", "chemical_potentials_from_elements_at_0_K_eV": {"N": -1.03, "O": -3.46}, "in_equilibrium_with": ["N₂ gas at 1000 K and 1 bar", "solid Ba₃(BO₃)₂ from our own calculations", "solid BaB₂O₄ from our own calculations", "solid BN from the Materials Project"]}, "unpaired_electrons": {"+1": null, "0": 1, "-1": 0}, "capture_of_a_carrier": {"charge_before": 0, "captures": "electron", "zero_phonon_line_eV": 3.61, "relaxation_energy_eV": 1.48, "mean_phonon_energy_meV": 74, "huang_rhys_factor": null, "classical_barrier_to_nonradiative_capture_eV": 0.76, "emission_peak_if_radiative_eV": 2.13, "emission_width_at_300_K_eV": 0.82}}, "ground_state": {"method": "r²SCAN", "program": "our DFT code", "energy_above_hull_meV_per_atom": 2, "magnetic_order": "none"}, "notes_on_the_results": {"notes": ["Charges from +1 to −1 were calculated, in a supercell of 128 atoms whose images lie 12.6 Å apart. There, at one mean-value k-point, away from Γ, VASP relaxed eleven defect structures with PBEsol, and then, with r²SCAN, the best at each charge that the defect held. A relaxation stops, often at its first step in the second functional, once it is predicted to gain under 4 meV more in the first or 8 meV in the second, and that gain is counted. One that runs out of steps may have up to 50 meV left. The size correction (after Kumagai and Oba) uses a static permittivity of 10.1 to 10.5 by axis. Of three sites it is on the one that is lowest at a charge of −1, by 0.45 and 0.57 eV in PBEsol. Its other charges were started only there, and on another site its levels may differ.", "Aligned by the mean electrostatic potential, HSE06's valence-band top lies 0.86 eV below r²SCAN's, and its conduction-band bottom 0.23 eV above r²SCAN's, whose gap is 5.25 eV with the supercell's settings. Unless it is said below, a deep level stays put while those edges move, so its depth changes by that edge's shift.", "The formation energies and levels are from single points in our DFT code with r²SCAN, at the same k-point, on the structures that VASP relaxed: the perfect cell's and the defect's at charges of +1, 0 and −1. The elements' energies are our DFT code's too, as the chemical potentials are. The structures, the spins, the orbitals that decide which states count and the relaxation that follows a capture are VASP's. So are r²SCAN's own gap and band edges above, and the energy by which the perfect crystal traps a carrier, which therefore compares only roughly with the energies here.", "At a charge of −1, it has 2 B at 1.44 to 1.66 Å and 1 Al at 1.99 Å, where O had 1 B at 1.39 Å and 1 Al at 1.96 Å, and lies 0.4 Å off the site. At a charge of 0, with one unpaired electron and 74% of the atoms' spin on one N, it has 1 B at 1.45 Å and 1 Al at 2.01 Å, where O had 1 B at 1.39 Å and 1 Al at 1.96 Å. At a charge of +1, it has 1 B at 1.40 Å and 1 Al at 2.05 Å, where O had 1 B at 1.39 Å and 1 Al at 1.96 Å.", "These energies put the crystal 2 meV per atom above its competing phases of other formulas, which is within the functional's error, so it is taken as level with them, which narrows the chemical potentials' range or fixes them.", "At a charge of 0 the defect can capture an electron from the conduction-band bottom, which frees 3.61 eV. The atoms then move, by 4.7 amu^½ Å in mass-weighted distance, and give 1.48 eV to phonons, so the emission peaks at 2.13 eV. Of that relaxation, 0.37 eV is the correction for the cell's size, mostly for the ions' polarisation beyond it. The motion and its forces are only those within the cell. By the forces that set off that motion, the phonons' mean energy is 74 meV, and so the Huang–Rhys factor is 20. That makes the band 0.78 eV wide at half its height in the cold, and 0.82 eV at 300 K. The two states' parabolas cross 0.76 eV up, which is the classical barrier to capture without light. Any error in HSE06's gap passes into these energies. Stiff modes rule the phonons' mean energy, and far softer ones the atoms' motion, so that Huang–Rhys factor can't be trusted. The electron is taken from its band's edge, though by this method it first traps itself in this crystal, by 0.78 eV, which would lower the zero-phonon line by as much. In our tests in GaN, this method's emission peaks were 0.15 to 0.9 eV too low.", "N₂ and O₂ are taken as no richer than at 1000 K and 1 bar, and all else is at 0 K. With the Fermi level less than 1.17 eV below the conduction-band bottom its energy is below zero, so it would form until it had pushed the Fermi level back.", "The level (+1/0) lies inside r²SCAN's own valence band, and would leave the gap if it moved with that edge to HSE06's. By this method, the last hole at a charge of +1 is bound hardly more deeply, if at all, than one that traps itself in the perfect crystal, which gains 0.76 eV with its self-interaction avoided. So it may belong or pass to the host, and that charge may not be stable. Only the nearest neighbours are listed, so longer bonds may be left out. HSE06 often makes so wide a gap too narrow, by a few tenths of an eV or, in the widest, by over 2 eV, so levels may lie further from one edge or both than is given, and one just inside the true gap may be missed. The edges' error also passes into the formation energies of charged states, and of those with a shallow or localised carrier.", "With two or more holes, this defect may have a lower structure than the search found, since the atoms around it can then bond or move in more ways than were tried. So the values that this is likeliest to change aren't given, and the others are for the structures that were found."]}, "run_times": {"this_property": ["Our DFT code, r²SCAN single point (32 atoms, 3×3×3 k-mesh): 16 s on 4 vCPUs (AMD EPYC).", "Our DFT code, HSE06 single point with band energies (32 atoms, 3×3×3 k-mesh, bands at 1 k-point): 84 s on 16 vCPUs (AMD EPYC).", "Our DFT code, r²SCAN single point with band energies (32 atoms, 54 k-points, bands at 4 k-points): 10 s on 16 vCPUs (AMD EPYC).", "Our DFT code, r²SCAN DFPT Γ-point phonons, permittivity and Born charges with their ground state (32 atoms, 3×3×3 k-mesh, further k-points of its own for the field's response): 43 s on 16 vCPUs (AMD EPYC).", "pydefect, finite-size charge corrections, 12 runs: 2 to 3 s each on 4 vCPUs (AMD EPYC), summing to 26 s.", "Our DFT code, r²SCAN single point, 4 runs (128 atoms, 1 k-point): from 38 s (charged cell) to 2.0 min on 4 vCPUs (Intel Xeon), summing to 4.8 min.", "Its runs, timed or not, include those on the perfect crystal, and any on an element, but not those behind its hull of competing phases."]}}